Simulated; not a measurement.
{"formula": "ZnAl2Se4", "space_group": "I-4", "property": "lattice thermal conductivity", "of": {"temperature_K": 600}, "method": {"name": "the phonons' Boltzmann equation with three-phonon, four-phonon and isotope scattering, and wave-like tunnelling between branches, on forces from r²SCAN", "program": "The DFT code, phono3py 4.13 and FourPhonon 1.3, with our own scripts for the force constants", "known_error": "In our test of r²SCAN near 300 K on 44 crystals that are bonded in three dimensions, it lay typically 13% above single crystals' measured values and 50% above polycrystals', and one in ten was off by a factor of 2."}, "notes": ["The conductivity is a mean over directions, for the perfect lattice as it is at 0 K, whether or not that survives to this temperature.", "The force constants were fitted to the forces in 206 randomly displaced supercells, with Born charges found by perturbation theory with r²SCAN.", "The strongest bonds set the cubic forces' share, which says little of a loosely held atom.", "The carriers' medians are weighted by the heat that each mode carries, and that of the free path needn't be the product of the other two. These medians follow whichever modes still carry the heat, so more scattering can raise them.", "Branches are counted from the lowest at each wavevector.", "The phonons' mesh has 1,694 wavevectors, and a listed mode's share of the heat is that of all its equivalent wavevectors together. The modes nearest Γ also stand for the longer waves that the mesh misses, so their shares, and those of the lowest frequencies, depend on the mesh.", "Tunnelling between branches is in the conductivity, and is left out of the shares of the heat and of the medians.", "The grains' walls are taken to scatter every phonon. The values by axis within one grain have the bulk crystal's tunnelling.", "Wavevectors q are in the reciprocal axes of the conventional cell.", "The remaining notes are on the crystal's structure and ground state.", "The gap in r²SCAN is typically 20 to 30% too narrow, by our tests."], "caution": "The crystal's structure or ground state is in some doubt; see the notes after the results.", "structure": {"cell": {"a": 5.571, "c": 10.909}, "sites": [["Zn", "2a", 0, 0, 0], ["Al", "2b", 0, 0, 0.5], ["Al", "2c", 0, 0.5, 0.25], ["Se", "8g", 0.2385, 0.2511, 0.6313]], "relaxed_in": "r²SCAN", "starting_structure": "a measured one from the Crystallography Open Database"}, "values": {"conductivity_W_per_m_K": 4.4, "conductivity_by_axis_W_per_m_K": {"a": 4.1, "b": 4.1, "c": 5.0}, "isotopically_pure_conductivity_W_per_m_K": 4.5, "conductivity_in_100_nm_grains_W_per_m_K": 2.7, "conductivity_by_axis_within_one_100_nm_grain_W_per_m_K": {"a": 2.5, "b": 2.5, "c": 3.0}, "frequency_below_which_heat_is_carried_in_100_nm_grains_cm-1": {"50%": 52, "90%": 104}, "percent_of_heat_by_the_lowest_three_branches_in_100_nm_grains": 83, "lattice_thermal_diffusivity_mm2_per_s": 2.6, "isochoric_heat_capacity_MJ_per_m3_K": 1.67, "heat_carriers": {"median_free_path_nm": 57, "median_speed_km_per_s": 2.4, "median_lifetime_ps": 22, "percent_of_heat_capacity_that_carries_half_the_heat": 1.1}, "frequency_below_which_heat_is_carried_cm-1": {"50%": 43, "90%": 81}, "percent_of_heat_by_frequency_cm-1": {"0 to 20": 13, "20 to 40": 30, "40 to 60": 36, "60 to 80": 11, "80 to 100": 3, "100 to 120": 3, "over 120": 4}, "percent_of_heat_by_branch": {"1": 35, "2": 31, "3": 23, "4": 1, "5": 1, "6": 1, "7 to 21": 7}, "modes_that_carry_the_most_heat": [{"branch": 3, "at": "q = (1/11, 0, 1/7)", "equivalent_wavevectors": 8, "frequency_cm-1": 31, "speed_km_per_s": 4.3, "lifetime_ps": 39, "percent_of_heat": 3.1}, {"branch": 2, "at": "q = (1/11, 0, 0)", "equivalent_wavevectors": 4, "frequency_cm-1": 16, "speed_km_per_s": 2.9, "lifetime_ps": 110, "percent_of_heat": 2.4}, {"branch": 3, "at": "q = (1/11, 0, 0)", "equivalent_wavevectors": 4, "frequency_cm-1": 21, "speed_km_per_s": 3.8, "lifetime_ps": 60, "percent_of_heat": 2.4}, {"branch": 1, "at": "q = (1/11, 0, 1/7)", "equivalent_wavevectors": 8, "frequency_cm-1": 14, "speed_km_per_s": 2.0, "lifetime_ps": 130, "percent_of_heat": 2.3}, {"branch": 3, "at": "q = (0, 0, 1/7)", "equivalent_wavevectors": 2, "frequency_cm-1": 18, "speed_km_per_s": 4.1, "lifetime_ps": 120, "percent_of_heat": 2.0}, {"branch": 1, "at": "q = (1/11, 0, 0)", "equivalent_wavevectors": 4, "frequency_cm-1": 15, "speed_km_per_s": 2.7, "lifetime_ps": 89, "percent_of_heat": 1.8}, {"branch": 2, "at": "q = (1/11, 0, 1/7)", "equivalent_wavevectors": 8, "frequency_cm-1": 21, "speed_km_per_s": 3.0, "lifetime_ps": 41, "percent_of_heat": 1.6}, {"branch": 3, "at": "q = (1/11, 0, 2/7)", "equivalent_wavevectors": 8, "frequency_cm-1": 45, "speed_km_per_s": 4.0, "lifetime_ps": 29, "percent_of_heat": 1.6}], "heat_capacity_weighted_anharmonic_linewidth_percent_of_frequency": 1.8, "cubic_forces_at_classical_thermal_displacements_percent_of_harmonic": 25, "four_phonon_percent_of_heat_carrying_phonons_scattering": 14, "tunnelling_percent_of_conductivity": 2}, "ground_state": {"method": "r²SCAN", "program": "dft", "energy_above_hull_meV_per_atom": 0, "magnetic_order": "none"}, "notes_on_the_results": {"notes": ["The conductivity would be 17% higher without four-phonon scattering, and 1% lower in the relaxation-time approximation.", "Our own correction for the longest sound waves, which phono3py's mesh samples poorly, gives 10% of the conductivity.", "Tunnelling isn't calculated again for the mean values without four-phonon scattering, with one isotope of each element and in grains, but is held at 0.10 W/(m K).", "By the fitted force constants, the lowest optical mode at Γ is 85 cm⁻¹, moving the atoms mostly perpendicular to c, with 69% of its kinetic energy on Se and 27% on Zn; and the lowest mode of the waves that double the cell, at q = (1/2, 0, 1/2), is 55 cm⁻¹, with 67% of its kinetic energy on Se, 22% on Zn and 11% on Al.", "A separate calculation of its harmonic spectrum, by frozen waves, found no imaginary mode at its own wavevectors.", "The remaining notes are on the crystal's structure and ground state.", "Only estimates put some other structures of this formula higher, so one may still be lower. They rest partly on a stored DFT result in the DFT code's r²SCAN+rVV10, shifted by a fit to the scale of the DFT code's r²SCAN, and partly on a structure that a learned potential relaxed, and DFT didn't."]}, "run_times": {"this_property": ["Drawing of randomly displaced supercells: 1 s on 4 vCPUs (Intel Xeon).", "r²SCAN single point, 17 runs: from 8 s (35 atoms, 12 k-points) to 35 s (35 atoms, 24 k-points) on 16 vCPUs, summing to 3.9 min.", "r²SCAN single point, 193 runs: from 10 s (21 atoms, 12 k-points) to 66 s (35 atoms, 24 k-points) on 4 vCPUs, summing to 71 min.", "r²SCAN DFPT permittivity and Born charges with their ground state (7 atoms, 5×5×5 k-mesh, further k-points of its own for the field's response): 19 s on 16 vCPUs (AMD EPYC).", "phono3py and FourPhonon, phonon Boltzmann transport with three-phonon scattering and randomly sampled four-phonon processes, after a fit of force constants to given forces (7 atoms, 1,694 three-phonon q-points): 4.8 min on 16 vCPUs (AMD EPYC).", "Together these used 7.1 vCPU-hours."]}}